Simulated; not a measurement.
{"formula": "HfPt5Zn2", "space_group": "I4/mmm", "property": "Bader charges", "method": {"name": "r²SCAN, with Bader's analysis of the density", "program": "our DFT code", "known_error": "In our tests on over 100 crystals, our DFT code's and VASP's mean charges of an element differed by 0.01 e in the median, and by about 0.3 e at most, in perchlorates, where our DFT code's match a calculation with all the electrons."}, "notes": ["Sites are numbered by element in the order of the structure's list, and are given only where an element's atoms differ by 0.05 e or more.", "A Bader charge is not an oxidation state: in a salt it's usually smaller, and in an alloy it also counts how the atoms share the space.", "Our own script averages the atoms' charges, and gives any maximum of the density on a bond between two like atoms of a non-metal or metalloid to those atoms.", "Electrons between the atoms, as in an electride, count as an atom's unless the density has a maximum there.", "The values leave out spin–orbit coupling."], "values": {"mean_charges_e": {"Hf": 2.01, "Pt": -0.66, "Zn": 0.63}, "charges_of_unlike_sites_e": {"Pt1": -0.59, "Pt2": -0.67}, "mean_basin_volumes_Å3": {"Hf": 11.4, "Pt": 17.9, "Zn": 10.2}}, "structure": {"cell": {"a": 4.027, "c": 14.951}, "sites": [["Hf", "2a", 0, 0, 0], ["Pt", "2b", 0, 0, 0.5], ["Pt", "8g", 0, 0.5, 0.1337], ["Zn", "4e", 0, 0, 0.2534]], "relaxed_in": "r²SCAN", "starting_structure": "a calculated one, made by putting other elements into a structure from the Materials Project or the Crystallography Open Database and relaxing it with the learned potential PET-OMat"}, "ground_state": {"method": "r²SCAN", "program": "our DFT code", "energy_above_hull_meV_per_atom": 32, "magnetic_order": "none"}, "run_times": {"this_property": ["Our DFT code, r²SCAN single point with Bader charges (8 atoms, 800 k-points): 31 s on 4 vCPUs (AMD EPYC)."]}}